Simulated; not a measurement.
{"material": "R-3m Sb(0001) on Fm-3m Ir(111)", "family": "joints between two conductors", "design": {"substrate": "Ir", "film": "Sb", "fit": 1}, "method": "One abrupt interface between two stoichiometric slabs in vacuum, at 0 K, with the film strained to the substrate. Indices are on the axes of each space group's standard setting. Each crystal was relaxed beforehand in r²SCAN+rVV10 in VASP. The learned potential PET-MAD ranked its faces and endings, and with D3 chose the arrangement, and but for magnetic metals and some other magnets set the film's thinning and inner displacements and each slab's far face, which DFT holds as they are. r²SCAN+rVV10 in our DFT code (PAW, 480 eV, dipole correction) relaxed up to 6 Å on each side of the interface, and the same atoms of each slab alone, for up to three pairs of endings. The values are those of the pair with the highest work of separation less the cost of its two cuts, which is the potential's less what the bare slabs gain in DFT.", "check_against_measurements": {"summary": "The works were compared with published values for 30 pairs. The 6 pairs of solid elements, whose values rest on estimated surface energies, were 0.27 J/m² off (root mean square), but the 24 of a metal on a carbide, nitride or boride, mostly measured as liquid drops and then raised by 28% (the median by which the solid metals' calculated surface energies exceed their liquids' measured surface tensions), were 1.3 J/m² too high on average, and their differences hardly beat predicting none (1.15 against 1.26 J/m²). The work functions of 41 faces, nearly all of elements, were 0.31 eV off, and 0.11 eV too low on average. Works between other compounds, and the distance, are unchecked. About a fifth of the library was added after this comparison: most of its magnets, ordered alloys and semimetals, every crystal of over 24 atoms, and those with Pr, Nd or a noble gas.", "properties": {"work of separation": {"bar": "missed, with an error in a change of 1.18 J/m², against a bar of 0.45 and 1.44 for predicting no change", "least_change_taken_as_resolved": "1.45 J/m²"}, "contact potential": {"bar": "missed, with an error in a change of 0.41 eV, against a bar of 0.30 and 0.82 for predicting no change", "least_change_taken_as_resolved": "0.45 eV"}}}, "warnings": ["Nothing tests how far the two crystals would react in time, or whether this interface could be grown. Other faces, endings or oxygen contents can give very different values."], "caution": "Some of these results are doubtful; see the notes after them.", "substrate": {"formula": "Ir", "space_group": "Fm-3m", "lattice_lengths_A": [3.833, 3.833, 3.833], "face": "(111)", "cells_in_the_ending": 1, "outer_planes_before_relaxing": "Ir, Ir at 2.2 Å", "bare_work_function_eV": 5.62}, "film": {"formula": "Sb", "space_group": "R-3m", "lattice_lengths_A": [4.33, 4.33, 11.337], "face": "(0001)", "cells_in_the_ending": 1, "outer_planes_before_relaxing": "Sb, Sb at 1.5 Å", "note": "The lattice lengths are the unstrained crystal's, and the bare levels the strained film's.", "bare_work_function_eV": 4.02}, "fit": "3 cells of Sb(0001) on 7 of Ir(111), with [1-100] along [2-31], in 44.5 Å² and 66 atoms; the film is strained by −4.4% and −4.4% in the plane and +6.2% along its normal", "values": {"work_of_separation_J_per_m2": 2.19, "shortest_distance_across_A": 2.57, "contact_potential_eV": -1.6}, "standard_errors": {}, "definitions": {"work_of_separation_J_per_m2": "The energy to part the interface into two relaxed slabs, with the film still strained.", "shortest_distance_across_A": "The shortest distance between an atom of the substrate and one of the film.", "contact_potential_eV": "The film's work function less the substrate's, on the bare faces that join."}, "search": ["the learned potential PET-MAD, with D3's dispersion, relaxed 32 placings, and has a work of separation of 2.10 J/m² for this one", "Sb ends, before relaxing and in one cell of its face, in Sb, Sb at 1.5 Å"], "other_endings": [], "bonding": "shortest distance across 2.57 Å (Sb–Ir, the film's atom first); contacts within 1.17 times their covalent radii and 0.7 Å of both atoms' shortest: Sb–Ir 15.7 per nm² at 2.57–2.71 Å", "structure": {"cell_A": [[-1.355, 7.041, 0.0], [-5.42, -4.694, 0.0], [0.0, 0.0, 40.32]], "symbols": "Ir Ir Ir Ir Ir Ir Ir Ir Ir Ir Ir Ir Ir Ir Ir Ir Ir Ir Ir Ir Ir Ir Ir Ir Ir Ir Ir Ir Ir Ir Ir Ir Ir Ir Ir Ir Ir Ir Ir Ir Ir Ir Sb Sb Sb Sb Sb Sb Sb Sb Sb Sb Sb Sb Sb Sb Sb Sb Sb Sb Sb Sb Sb Sb Sb Sb", "substrate_atoms": 42, "positions_from_the_learned_potential_A": [[-2.71, -1.57, 6.7], [-4.06, -0.78, 8.86], [-4.07, -2.35, 11.06], [-2.71, -1.57, 13.3], [-4.06, -0.78, 15.5], [-4.06, -2.34, 17.68], [-4.06, 0.78, 6.7], [-5.42, 1.56, 8.86], [-5.42, 0.0, 11.06], [-4.07, 0.79, 13.3], [-5.42, 1.57, 15.49], [-5.41, 0.0, 17.69], [-1.35, 0.78, 6.7], [-2.71, 1.56, 8.86], [-2.71, 0.0, 11.06], [-1.35, 0.78, 13.3], [-2.71, 1.56, 15.5], [-2.71, 0.0, 17.72], [-2.71, 3.13, 6.7], [-4.06, 3.91, 8.86], [-4.07, 2.35, 11.06], [-2.71, 3.14, 13.31], [-4.07, 3.91, 15.5], [-4.06, 2.34, 17.68], [-5.42, 3.13, 6.7], [-5.42, -3.13, 8.86], [0.0, 0.0, 11.06], [-5.42, 3.13, 13.29], [-5.42, -3.13, 15.49], [-0.01, 0.0, 17.69], [-5.42, -1.57, 6.7], [-1.35, 3.91, 8.86], [-1.36, 2.35, 11.06], [-5.43, -1.57, 13.31], [-1.36, 3.91, 15.5], [-1.36, 2.34, 17.69], [-1.35, 5.48, 6.7], [-1.35, -0.78, 8.86], [-2.71, 4.69, 11.06], [-1.35, 5.47, 13.31], [-1.36, -0.78, 15.5], [-2.71, 4.71, 17.69], [-3.17, 2.36, 33.62], [-2.72, 0.01, 32.02], [-0.91, 1.57, 29.55], [-1.81, 6.27, 27.96], [-2.71, 0.01, 25.56], [-0.94, 1.55, 23.94], [-3.17, 2.42, 21.7], [-2.71, 0.0, 20.26], [-4.52, -1.56, 33.62], [-5.43, 3.14, 32.02], [-3.62, 4.7, 29.55], [-3.17, 2.35, 27.96], [-5.42, 3.14, 25.56], [-3.63, 4.73, 23.93], [-4.57, -1.61, 21.7], [-5.42, 3.13, 19.9], [-1.81, 6.27, 33.62], [-1.36, 3.92, 32.02], [-4.97, 0.79, 29.55], [-4.52, -1.56, 27.96], [-1.36, 3.92, 25.56], [-4.95, 0.78, 23.94], [-1.73, 6.24, 21.7], [-1.35, 3.91, 19.89]], "relaxed_positions_A": [[-2.71, -1.57, 6.7], [-4.06, -0.78, 8.86], [-4.07, -2.35, 11.06], [-2.71, -1.56, 13.29], [-4.06, -0.78, 15.5], [-4.06, -2.34, 17.68], [-4.06, 0.78, 6.7], [-5.42, 1.56, 8.86], [-5.42, 0.0, 11.06], [-4.06, 0.78, 13.29], [-5.42, 1.56, 15.49], [-5.41, 0.0, 17.69], [-1.35, 0.78, 6.7], [-2.71, 1.56, 8.86], [-2.71, 0.0, 11.06], [-1.35, 0.78, 13.29], [-2.71, 1.56, 15.5], [-2.71, -0.0, 17.71], [-2.71, 3.13, 6.7], [-4.06, 3.91, 8.86], [-4.07, 2.35, 11.06], [-2.71, 3.13, 13.29], [-4.06, 3.91, 15.5], [-4.06, 2.33, 17.68], [-5.42, 3.13, 6.7], [-5.42, -3.13, 8.86], [0.0, 0.0, 11.06], [-5.42, 3.13, 13.28], [-5.42, -3.13, 15.49], [-0.01, 0.0, 17.68], [-5.42, -1.57, 6.7], [-1.35, 3.91, 8.86], [-1.36, 2.35, 11.06], [-5.42, -1.57, 13.29], [-1.35, 3.91, 15.5], [-1.36, 2.33, 17.69], [-1.35, 5.48, 6.7], [-1.35, -0.78, 8.86], [-2.71, 4.69, 11.06], [-1.35, 5.48, 13.29], [-1.36, -0.78, 15.5], [-2.72, 4.7, 17.69], [-3.17, 2.36, 33.68], [-2.72, 0.01, 32.08], [-0.91, 1.58, 29.6], [-1.82, 6.27, 28.01], [-2.72, 0.01, 25.61], [-0.94, 1.56, 23.97], [-3.18, 2.42, 21.72], [-2.71, 0.0, 20.28], [-4.53, -1.55, 33.68], [-5.43, 3.14, 32.08], [-3.62, 4.7, 29.6], [-3.17, 2.36, 28.01], [-5.43, 3.14, 25.61], [-3.62, 4.72, 23.97], [-4.57, -1.61, 21.72], [-5.42, 3.13, 19.88], [-1.82, 6.27, 33.68], [-1.37, 3.92, 32.08], [-4.98, 0.79, 29.6], [-4.53, -1.56, 28.01], [-1.37, 3.92, 25.61], [-4.96, 0.78, 23.97], [-1.74, 6.24, 21.71], [-1.35, 3.91, 19.88]], "largest_force_eV_per_A": 0.01}, "notes_on_the_results": {"warnings": ["Sb has few states at its Fermi level, which its faces, strain or doping can therefore move, and it's calculated without spin–orbit coupling."]}, "run_times": ["structure search with the learned potential PET-MAD and D3 (66 atoms): 91 s on 16 vCPUs (AMD EPYC).", "r²SCAN+rVV10 relaxation of a slab in our DFT code, 3 runs (24 to 66 atoms): 49 to 314 s each on 16 vCPUs (Intel Xeon).", "r²SCAN+rVV10 single point of a slab in our DFT code (66 atoms): 212 s on 60 vCPUs (Intel Xeon).", "r²SCAN+rVV10 single point of a slab in our DFT code, 2 runs (24 to 42 atoms): 144 to 254 s each on 16 vCPUs (Intel Xeon)."]}